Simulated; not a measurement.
{"formula": "TlV5S8", "space_group": "Cm", "property": "a calculation that gave no result", "of": {"calculation": "magnetocrystalline anisotropy", "settings": {"functional": "r2SCAN", "self-consistent": false}}, "method": {"name": "magnetocrystalline anisotropy, for the crystal as relaxed in r²SCAN", "program": "dft"}, "notes": ["The remaining notes are on the crystal's structure and ground state.", "r²SCAN can choose the wrong magnetic order, or give one to a crystal that really has none."], "caution": "The crystal's structure or ground state is in some doubt; see the notes after the results.", "structure": {"cell": {"a": 17.69, "b": 3.495, "c": 8.598, "beta": 105.21}, "sites": [["Tl", "2a", 0, 0, 0], ["V", "2a", 0.1534, 0, 0.4715], ["V", "2a", 0.2067, 0, 0.8414], ["V", "2a", 0.4902, 0, 0.4981], ["V", "2a", 0.7841, 0, 0.1401], ["V", "2a", 0.8462, 0, 0.5097], ["S", "2a", 0.0718, 0, 0.6522], ["S", "2a", 0.2594, 0, 0.3322], ["S", "2a", 0.3327, 0, 0.0032], ["S", "2a", 0.4116, 0, 0.6785], ["S", "2a", 0.5799, 0, 0.3169], ["S", "2a", 0.6586, 0, 0.9797], ["S", "2a", 0.7372, 0, 0.6525], ["S", "2a", 0.9214, 0, 0.3272]], "relaxed_in": "r²SCAN", "starting_structure": "a measured one from the Crystallography Open Database"}, "ground_state": {"method": "r²SCAN", "program": "dft", "energy_above_hull_meV_per_atom": 0, "magnetic_order": "ferrimagnetic"}, "notes_on_the_results": {"notes": ["The anisotropy is not settled, since the spins' response to spin–orbit coupling comes out unstable. An unstable response may be the method's fault, or the calculated collinear order may be no minimum.", "The remaining notes are on the crystal's structure and ground state.", "Its volume ends 8% larger than in the measured structure from which it began, which is beyond the usual error.", "The crystal's relaxation began in space group C2 with 14 atoms in the primitive cell, and didn't keep that symmetry.", "Calculated moments can open a gap as narrow as this crystal's in one that is really a metal, as r²SCAN's do in TaSe₂, though a real gap may also be wider."]}, "run_times": {"this_calculation": ["r²SCAN single point with force-theorem magnetic anisotropy, stopped by an error, 3 runs (14 atoms, 72 k-points, spin-polarised): 83 s to 2.5 min each on 16 vCPUs (AMD EPYC), summing to 5.4 min."]}}